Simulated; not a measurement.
{"step": "CCCHCHCHO* → CHCHCHCC* + O*", "face": "Cu(111)", "about": "Part of a network of reactions for the thermal atomic layer deposition of Cu on itself. The slab was cut from the crystal at rev-vdW-DF2's lattice (a = 3.608 Å), and is 6.2 Å thick, with its lowest 50% of atoms held. In rev-vdW-DF2's tests of this slab with Cl, CO and an adatom, a finer k-mesh than the energies' moved an energy of adsorption by up to 0.02 eV (1.4%), a wider cell (where the site was the same) by 0.03 eV (2.2%), and more held layers by 0.04 eV (3.0%), where the percentages are of those energies' mean size.", "method": "Plane-wave PAW DFT in our DFT code. rev-vdW-DF2 made the structures and vibrations, from starts that learned potentials proposed, and r²SCAN+rVV10, optB88-vdW and RPBE are single points on those structures. optB88-vdW is close kin to rev-vdW-DF2, so their agreement shows little, and RPBE has no dispersion, so it binds large fragments too weakly. A star marks what is adsorbed. Each fragment is alone in its cell on a clean face, where a film that grows is crowded and rough. Energies are electronic, with no zero-point energy unless they say so. The slab is Cu64, with its lowest 32 atoms held, in a cell of 0.90 nm² by 25 Å, with a dipole correction. Its k-mesh is 2×2 shifted for structures and 4×4 shifted for energies, which are extrapolated from a Gaussian smearing of 0.2 eV. Each energy had a search for lower electronic states. rev-vdW-DF2's also tested for a magnet, and the other methods have spin only where it found one. Wavenumbers are with the slab held still, so by the reduced mass the stretch of a bond to one of its atoms is too low, by up to about half where that atom is much the lighter. Reactants and products are each at their lowest found, and apart, from runs that aren't among those timed here. Atoms count as bonded within 1.22 times the sum of their covalent radii plus 0.1 Å, and hollows of different stacking aren't told apart.", "search": "The learned potential PET-MAD began 18 scans and 40 guesses with the bonds half made, and refined the lowest, which it also tried at 24 other places. Another learned potential climbed from 32 copies of the lowest tops. DFT tried 3 of the lowest paths, and a lower one may exist. Moves between sites and conformers are taken to be faster than the step. One calculator jumped between all these structures, which is the likely cause of any warning on its trajectory's energy.", "known_errors": ["Against 15 barriers of small molecules on Ru, Rh, Ir and NiAl, derived from measurements (three are those of functionals that match molecular beams, one of them RPBE), the mean absolute error was 0.41 eV (46% of the mean size) in rev-vdW-DF2, 0.50 (55%) in r²SCAN+rVV10, 0.35 (39%) in optB88-vdW and 0.16 (18%) in RPBE. On average rev-vdW-DF2 put the 7 from the gas 0.56 eV (77%) too low, the 5 splittings on the surface 0.29 eV (31%) too low and the 3 recombinations 0.28 eV (22%) too high. In rev-vdW-DF2, 29 differences between them of over 0.2 eV (0.87 on average) were 58% off, and 86% had the right sign. So rev-vdW-DF2 missed our pass mark (0.2 eV and 25%, with differences under 50% off and 85% right in sign). RPBE met it. Trends between faces are barely tested. No measured case had a halogen, a precursor or a large ligand, or was on Mo or a silicide.", "A random 162 steps were searched again on PET-MAD alone, about three times as hard and from another seed. In rev-vdW-DF2 its top was over 0.1 eV lower (about 14% of a typical barrier) in 24, and that much higher in 11. Only 10 of the lower ones were converged saddles that lead to the products, and those were at most 0.5 eV lower.", "As a test of the program alone, VASP made r²SCAN+rVV10 single points on the same structures for 1099 steps of smaller fragments without spin. Its barriers differed from our DFT code's by a mean 0.004 eV (0.6% of their mean size), and by at most 0.03."], "outcome": "The top is a saddle that was converged on DFT's forces, with a negative curvature along its mode. DFT relaxations from its two sides gave the structures before and after it. Those could stop at 0.05 eV/Å, so either may be a shelf and no true minimum.", "top_above_the_reactants_eV": {"rev-vdW-DF2": 1.55, "r²SCAN+rVV10": 1.4, "optB88-vdW": 1.57, "RPBE": 1.92, "range": "0.52 eV, 32% of their mean size (0.17 eV without RPBE)"}, "reaction_energy_eV": {"rev-vdW-DF2": 0.59, "r²SCAN+rVV10": 0.26, "optB88-vdW": 0.66, "RPBE": 0.97, "range": "0.71 eV, 115% of their mean size (0.40 eV without RPBE)", "signs": "agree"}, "rates": {"about": "By transition-state theory, at kT/h over the highest in free energy of the top and the two sides, with no tunnelling, diffusion or count of equivalent paths. Where two fragments meet, a constant is per site, and is to be multiplied by both coverages. The adsorbate's atoms vibrate harmonically on a rigid slab, with imaginary modes and those under 50 cm⁻¹ raised to that, which understates the entropy of what is loosely bound.", "°C": [200, 300, 400], "forward": {"rev-vdW-DF2_zero_point_change_to_the_top_eV": -0.07, "rev-vdW-DF2_prefactor_over_the_top_at_300_°C_per_s": "8.9e+11", "log10_rate_constant_per_s": {"rev-vdW-DF2": [-3.9, -1.1, 0.9], "r²SCAN+rVV10": [-2.3, 0.2, 2.0], "optB88-vdW": [-4.1, -1.3, 0.7], "RPBE": [-7.8, -4.3, -1.9], "range": [5.5, 4.5, 3.9], "range_without_RPBE": [1.8, 1.5, 1.3]}}, "backward": {"rev-vdW-DF2_zero_point_change_to_the_top_eV": -0.01, "rev-vdW-DF2_prefactor_over_the_top_at_300_°C_per_s": "1.2e+13", "log10_rate_constant_per_s": {"rev-vdW-DF2": [2.8, 4.6, 5.9], "r²SCAN+rVV10": [0.9, 3.0, 4.5], "optB88-vdW": [3.4, 5.1, 6.3], "RPBE": [3.0, 4.8, 6.0], "range": [2.5, 2.1, 1.8], "range_without_RPBE": [2.5, 2.1, 1.8]}}}, "in_rev-vdW-DF2": {"apart": {"CCCHCHCHO*": "C to 3 Cu; O to 1 Cu", "CHCHCHCC*": "C to 3 Cu (×2); C to 1 Cu", "O*": "O to 3 Cu"}, "along_the_path": {"before": {"eV_against_the_top_on_the_structures_mesh": -1.57, "parting_C7–O9_Å": 1.31, "bonded": "C to 3 Cu; O to 3 Cu"}, "top": {"eV_against_the_top_on_the_structures_mesh": 0.0, "parting_C7–O9_Å": 2.03, "bonded": "C to 3 Cu; C to 1 Cu (×2); O to 3 Cu"}, "after": {"eV_against_the_top_on_the_structures_mesh": -0.88, "parting_C7–O9_Å": 4.34, "bonded": "C to 3 Cu (×2); C to 1 Cu; O to 3 Cu"}}, "at_the_top": {"bonds_to_the_slab_Å": {"C1–Cu(s)": [1.92, 2.05, 2.06], "C2–Cu(s)": [2.28], "C7–Cu(s)": [1.97], "O9–Cu(s)": [1.93, 1.95, 2.02]}, "own_bonds_Å": {"C1–C2": 1.27, "C2–C3": 1.38, "C3–H4": 1.1, "C3–C5": 1.38, "C5–H6": 1.1, "C5–C7": 1.42, "C7–H8": 1.1}, "bader_charge_e": -1.46, "bader_charges_e": {"C1": -0.33, "C2": -0.33, "C3": 0.06, "H4": 0.06, "C5": 0.03, "H6": 0.03, "C7": -0.12, "H8": 0.03, "O9": -0.9}, "work_function_eV": {"clean": 5.02, "with_it": 4.49}, "d_band_centre_of_the_bonded_atoms_when_clean_eV": -2.44, "largest_move_of_a_slab_atom_Å": 0.23, "wavenumbers_cm-1": "366i 89 120 173 203 215 292 323 339 372 397 428 488 708 716 871 923 934 1098 1182 1222 1389 1477 1847 2998 3023 3042", "structure_Å": "C1 0.00 0.00 1.35; C2 -0.49 0.85 2.16; C3 -0.84 1.67 3.22; H4 -0.54 1.31 4.21; C5 -1.46 2.90 3.14; H6 -1.59 3.41 4.10; C7 -1.88 3.62 1.99; H8 -2.25 4.62 2.27; O9 -0.17 4.45 1.26; Cu(s) 0.01 -1.43 0.06; Cu(s) -1.35 0.84 0.04; Cu(s) 1.34 0.82 0.03; Cu(s) -2.55 3.06 0.23; Cu(s) 0.04 3.00 0.00; Cu(s) -1.30 5.36 -0.03; Cu(s) 1.30 5.27 0.14"}}, "run_times": ["a search for a fragment's poses with the learned potential PET-MAD (73 atoms): 575 s on 16 vCPUs (AMD EPYC).", "a search for a step's saddles with the learned potential PET-MAD (73 atoms): 647 s on 16 vCPUs (AMD EPYC).", "rev-vdW-DF2 search for a saddle and its ends in our DFT code, with the learned potential PET-MAD choosing the steps (73 atoms): 785 s on 16 vCPUs (AMD EPYC).", "rev-vdW-DF2 relaxation of a slab in our DFT code (64 atoms): 33 s on 16 vCPUs (AMD EPYC).", "rev-vdW-DF2 single point on a slab in our DFT code, with a search for lower electronic states, 3 runs (64 to 73 atoms): 22 to 483 s each on 16 vCPUs (AMD EPYC).", "r²SCAN+rVV10 single point on a slab in our DFT code, with a search for lower electronic states, 2 runs (64 to 73 atoms): 210 to 283 s each on 16 vCPUs (AMD EPYC, Intel Xeon).", "optB88-vdW single point on a slab in our DFT code, with a search for lower electronic states, 2 runs (64 to 73 atoms): 73 to 213 s each on 16 vCPUs (Intel Xeon).", "RPBE single point on a slab in our DFT code, with a search for lower electronic states, 2 runs (64 to 73 atoms): 50 to 133 s each on 16 vCPUs (AMD EPYC, Intel Xeon).", "searches for saddles and their ends with a learned potential, and not DFT (73 atoms): 23 s on one shared H100.", "rev-vdW-DF2 force constants of an adsorbate by finite differences in our DFT code, 2 runs (73 atoms): 537 to 595 s each on 16 vCPUs (AMD EPYC, Intel Xeon)."]}